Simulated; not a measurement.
{"formula": "CaYZn2", "space_group": "P4/mmm", "property": "electric field gradients and quadrupole couplings", "method": {"name": "r²SCAN", "program": "dft", "known_error": "In our tests on 74 crystals, 83 quadrupole couplings of various elements lay typically 10% from the measured ones, and within 25% four times in five, though small ones can be far off."}, "notes": ["The gradients are for atoms at rest. Vzz is the tensor's principal value of largest size. A coupling is the size of eQVzz/h, for the isotope's tabulated quadrupole moment Q (Stone, IAEA, INDC(NDS)-0833, 2021)."], "caution": "Some of these results are doubtful; see the notes after them.", "structure": {"cell": {"a": 5.106, "c": 3.565}, "sites": [["Ca", "1a", 0, 0, 0], ["Y", "1c", 0.5, 0.5, 0], ["Zn", "2e", 0, 0.5, 0.5]], "relaxed_in": "r²SCAN", "starting_structure": "a calculated one from the Alexandria database"}, "values": {"sites": {"Ca": {"Vzz_1e21_V_per_m2": 1.56, "asymmetry": 0.0, "isotope": "43Ca", "quadrupole_coupling_size_MHz": 1.54, "highest_NQR_line_MHz": 0.33}, "Y": {"Vzz_1e21_V_per_m2": -2.8, "asymmetry": 0.0}, "Zn": {"Vzz_1e21_V_per_m2": 2.22, "asymmetry": 0.98, "isotope": "67Zn", "quadrupole_coupling_size_MHz": 6.56, "highest_NQR_line_MHz": 1.74}}}, "ground_state": {"method": "r²SCAN", "program": "dft", "energy_above_hull_meV_per_atom": 15, "magnetic_order": "none"}, "notes_on_the_results": {"notes": ["At Ca and Y, a coarser mesh of k-points may change the gradient by up to a quarter, or by 0.04 × 10²¹ V/m² where it is small.", "Where the asymmetry is near 1, Vzz's sign and axis say little."]}, "run_times": {"this_property": ["r²SCAN single point with electric field gradients (4 atoms, 10,752 k-points): 14 s on 16 vCPUs (AMD EPYC).", "r²SCAN single point with electric field gradients (4 atoms, 4,096 k-points): 20 s on 4 vCPUs (AMD EPYC).", "Together these used 5.1 vCPU-minutes."]}}